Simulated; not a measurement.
{"formula": "Cr0.25Ni0.75B", "space_group": "Cmcm", "property": "random alloy", "of": {"alloy": "Cr1-xNixB", "x": 0.75}, "method": {"name": "r²SCAN on a special quasirandom cell of 64 atoms, at 0 K and without the entropy of mixing", "program": "The DFT code, and icet 4.0 for the arrangement", "known_error": "We have no test on such alloys, and in our tests on eight alloys of two metals, the mixing energy missed the measured or fitted one by 17 meV per atom on average, and by 48 in Cu–Au."}, "notes": ["The cell's spins were started in the antiferromagnetic order that was found for CrB. No other start was tried, so a lower state may exist, and a real alloy's spins may be disordered. The mixing energy is taken from each end member's own lowest state, which for NiB has no moments.", "In our tests on metals, r²SCAN made strong magnets' moments 14% too large on average, and gave moments to many that have no magnetic order, which can also shift a mixing energy.", "The distances are means over each shared site's 7 nearest atoms.", "r²SCAN puts the magnetic metals Cr, Fe and Co too low in energy beside many of their compounds, so one that has been made can seem unstable, most of all where that element is among its competing phases. In our tests, the formation energies of CoSb, Co₂P, Zr₂Co, HfCo₂, FeGe, FeSi and Cr₃Si lay about 0.1 to 0.2 eV per atom above measured ones, but those of Pt's alloys with Cr or Fe (CrPt₃, FePt, FePt₃ and Fe₃Pt) lay about as far below."], "structure": {"cell": {"a": 2.94, "b": 7.417, "c": 2.957}, "sites": [[{"Cr": 0.25, "Ni": 0.75}, "4c", 0, 0.144, 0.25], ["B", "4c", 0, 0.4319, 0.25]], "relaxed_in": "r²SCAN", "starting_structure": "one between the relaxed CrB and NiB, both begun in the structure of CrB, which is a measured one from the Crystallography Open Database"}, "values": {"mixing_energy_meV_per_atom": 30.2, "interaction_parameter_eV_per_shared_site": 0.322, "formation_energy_eV_per_atom": -0.258, "net_spin_moment_μB_per_atom": null, "mean_sizes_of_spin_moments_in_atomic_spheres_μB": {"Cr": 0.84}, "density_g_per_cm3": 6.99, "volume_Å3_per_atom": 8.06, "volume_above_vegards_law_percent": 0.8, "mean_nearest_neighbour_distances_Å": {"Cr–B": 2.15, "Ni–B": 2.16}}, "ground_state": {"method": "r²SCAN", "program": "dft", "energy_above_hull_meV_per_atom": 53}, "notes_on_the_results": {"notes": ["Among measured and predicted phases the hull is of Ni4B3 (Pnma), CrB2 (P6/mmm) and CrB (I4_1/amd), and lies 23 meV per atom below the end members in this structure, from which the mixing energy is taken.", "The mixing energy takes the end members on the cell's own k-points, and would be 30.1 meV per atom with them on their usual meshes. In our tests on small cells of metals, the k-points left errors of up to 4 meV per atom in the mixing energy.", "The cell's net moment of 0.03 μB per atom doesn't count as a value, since it depends on how this one arrangement shares the atoms between the two directions of spin.", "The structure is the supercell's average, in CrB's symmetry, and the atoms lie up to 0.08 Å from its sites. A learned potential took the relaxation's first steps, and DFT finished it.", "The formation energy is relative to antiferromagnetic bcc Cr, ferromagnetic fcc Ni and α-rhombohedral B."]}, "run_times": {"this_property": ["r²SCAN single point, 16 runs: from 6 s (4 atoms, 270 k-points, spin-polarised) to 18 s (8 atoms, 640 k-points, spin-polarised, light settings) on 4 vCPUs (AMD EPYC), summing to 2.9 min.", "r²SCAN single point, 8 runs (8 atoms, spin-polarised): from 5 s (720 k-points, light settings) to 24 s (3,456 k-points) on 16 vCPUs, summing to 79 s.", "r²SCAN relaxation, 2 runs (4 atoms, 1,200 k-points): 9 s (6 steps) and 20 s (9 steps) on 4 vCPUs (AMD EPYC).", "r²SCAN relaxation, 6 runs: from 9 s (4 atoms, 6,912 k-points, 7 steps) to 35 s (8 atoms, 486 k-points, spin-polarised, 9 steps) on 16 vCPUs, summing to 2.0 min.", "r²SCAN single point with band energies (8 atoms, 3,456 k-points, bands at 873 k-points, spin-polarised): 27 s on 16 vCPUs (AMD EPYC).", "The learned potential PET-OMat, first guess at the structure, which DFT may not use (4 atoms): 13 s on 4 vCPUs (AMD EPYC).", "r²SCAN single point, 6 runs (4 atoms): from 8 s (270 k-points, spin-polarised) to 28 s (2,880 k-points) on 4 vCPUs (Intel Xeon), summing to 77 s.", "r²SCAN single point, 2 runs (spin-polarised): 21 s (8 atoms, 1,440 k-points) and 7.8 min (64 atoms, 180 k-points) on 16 vCPUs (Intel Xeon).", "r²SCAN relaxation, 3 runs (4 atoms): from 8 s (480 k-points, 3 steps) to 17 s (1,200 k-points, 7 steps) on 4 vCPUs (Intel Xeon), summing to 37 s.", "r²SCAN relaxation, 2 runs: 12 s (4 atoms, 6,600 k-points, 9 steps) and 5.6 min (64 atoms, 100 k-points, spin-polarised, 5 steps) on 16 vCPUs (AMD EPYC).", "r²SCAN single point with band energies (4 atoms, 1,440 k-points, bands at 1,002 k-points): 13 s on 4 vCPUs (Intel Xeon).", "The learned potential PET-OMat, relaxations of the shaken end members, with the choice of their supercell (64 atoms): 27 s on 4 vCPUs (AMD EPYC).", "icet and the learned potential PET-OMat, search for a special quasirandom structure, and its relaxation to start DFT from (64 atoms): 55 s on 4 vCPUs (AMD EPYC).", "Together these used 5.2 vCPU-hours.", "Its runs, timed or not, include those on its pure end members."]}}